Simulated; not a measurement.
{"formula": "CaAu2InAl", "space_group": "P4/nmm", "property": "electric field gradients and quadrupole couplings", "method": {"name": "r²SCAN", "program": "dft", "known_error": "These runs use's own PAW data, which differ from the ground state's."}, "notes": ["The gradients are for atoms at rest. Vzz is the tensor's principal value of largest size. A coupling is the size of eQVzz/h, for the isotope's tabulated quadrupole moment Q (Stone, IAEA, INDC(NDS)-0833, 2021). A site's number counts its element's sites in the structure's order.", "Spin–orbit coupling is left out, which can move the gradients at and beside Au and In. In our tests it moved some heavy elements' by next to nothing, and Bi's in Bi₂Se₃ by over half."], "caution": "Some of these results are doubtful; see the notes after them.", "structure": {"origin_choice": 2, "cell": {"a": 4.46, "c": 10.952}, "sites": [["Ca", "2c", 0.25, 0.25, 0.2381], ["Au", "2a", 0.75, 0.25, 0], ["Au", "2c", 0.25, 0.25, 0.6596], ["In", "2b", 0.75, 0.25, 0.5], ["Al", "2c", 0.25, 0.25, 0.8841]], "relaxed_in": "r²SCAN", "starting_structure": "a calculated one from the Open Quantum Materials Database"}, "values": {"sites": {"Ca": {"Vzz_1e21_V_per_m2": 1.03, "asymmetry": 0.0, "isotope": "43Ca", "quadrupole_coupling_size_MHz": 1.02, "highest_NQR_line_MHz": 0.218}, "Au1": {"Vzz_1e21_V_per_m2": 6.35, "asymmetry": 0.0, "Vzz_axis": "along c", "isotope": "197Au", "quadrupole_coupling_size_MHz": 84.0, "highest_NQR_line_MHz": 42.0}, "Au2": {"Vzz_1e21_V_per_m2": -6.2, "asymmetry": 0.0, "Vzz_axis": "along c (towards a neighbouring Al)", "isotope": "197Au", "quadrupole_coupling_size_MHz": 82.1, "highest_NQR_line_MHz": 41.0}, "In": {"Vzz_1e21_V_per_m2": -4.04, "asymmetry": 0.0, "isotope": "115In", "quadrupole_coupling_size_MHz": 75.3, "highest_NQR_line_MHz": 12.6}, "Al": {"Vzz_1e21_V_per_m2": -0.89, "asymmetry": 0.0, "isotope": "27Al", "quadrupole_coupling_size_MHz": 3.17, "highest_NQR_line_MHz": 0.95}}}, "ground_state": {"method": "r²SCAN", "program": "dft", "energy_above_hull_meV_per_atom": 4, "magnetic_order": "none"}, "notes_on_the_results": {"notes": ["By Löwdin's projections in the DFT code, Au1's d orbitals hold 9.62 electrons, and dxy + dx²−y² − (dxz + dyz)/2 − dz² is −0.01, with z along the axis of Vzz; Au2's d orbitals hold 9.63 electrons, and dxy + dx²−y² − (dxz + dyz)/2 − dz² is +0.03, with z along the axis of Vzz. These counts move charge from anions to cations, so they compare only between sites with like neighbours, and to about 0.03 electron. A positive imbalance makes Vzz more positive, but uneven p orbitals, which aren't counted, often outweigh it.", "The gradient at Au1 and Au2 is less sure than the known error says. Those of linear gold(I) were 11 to 38% too small, and those of square-planar gold(III) up to 1.9 mm/s off, most of all where the measured one is near zero.", "At Ca, In and Al, a coarser mesh of k-points may change the gradient by up to a quarter, or by 0.04 × 10²¹ V/m² where it is small."]}, "run_times": {"this_property": ["r²SCAN single point with electric field gradients (10 atoms, 1,960 k-points): 1.9 min on 4 vCPUs (Intel Xeon).", "r²SCAN single point with electric field gradients on a coarser k-mesh as a check (10 atoms, 784 k-points): 64 s on 4 vCPUs (Intel Xeon).", "r²SCAN single point (10 atoms, 384 k-points): 23 s on 4 vCPUs (AMD EPYC).", "Together these used 13 vCPU-minutes."]}}